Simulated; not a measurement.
{"formula": "Cs3(B12H12)Br", "space_group": "R-3m", "property": "phonon spectrum", "method": {"name": "harmonic phonons by finite displacements in r²SCAN", "program": "The DFT code for the forces and phonopy 4.13 for the interpolation, with our own scripts for the force constants and sums", "known_error": "In our tests of r²SCAN on insulators without moments, the highest optical frequency at Γ, without any longitudinal shift, was typically 1.3% from the measured one (91 crystals) and the entropy at 298 K 1.2% (62), with nine in ten within about 6 and 4%, but one soft polar mode was 30% too low."}, "notes": ["The force constants are from frozen waves at 4 distinct wavevectors, on a superlattice that is at least 14 Å across.", "The LO–TO splitting is from Born charges and ε∞ found by perturbation theory with r²SCAN.", "The sums over the modes are given whether or not the crystal survives to each temperature, and leave out anharmonicity and thermal expansion.", "An instability between the calculated wavevectors could be missed, as could a weak one to a uniform strain.", "The Debye temperature is that of a Debye spectrum with the same mean frequency, and can lie far from the usual one, which rests on the sound waves.", "The dispersion's lines are in the reciprocal axes of the conventional cell, and run from Γ up to the wave that doubles the primitive cell. A point with * is interpolated, which is least sure for the lowest branches, and can make a real mode imaginary. At ζ = 0 the longitudinal modes have their shift for that direction.", "Wavevectors q are in the reciprocal axes of the conventional cell.", "The remaining notes are on the crystal's structure and ground state.", "The gap in r²SCAN is typically 20 to 30% too narrow, by our tests."], "values": {"has_imaginary_modes": false, "highest_frequency_cm-1": 2597, "optical_frequencies_at_gamma_cm-1": [43, 43, 43, 45, 48, 48, 75, 83, 83, 83, 85, 85, 122, 122, 125, 545, 545, 552, 552, 556, 589, 593, 593, 597, 597, 687, 687, 687, 700, 719, 733, 733, 758, 762, 771, 771, 772, 777, 778, 779, 779, 782, 782, 799, 799, 874, 893, 893, 899, 947, 949, 949, 951, 951, 960, 961, 961, 972, 972, 974, 974, 978, 989, 989, 995, 996, 1073, 1093, 1093, 2531, 2535, 2535, 2540, 2540, 2545, 2568, 2568, 2575, 2576, 2576, 2597], "frequencies_at_zone_boundary_cm-1": {"q = (1/2, 0, 1/2)": [30, 32, 36, 37, 45, 47, 48, 57, 62, 75, 79, 80, 84, 86, 99, 108, 123, 127, 545, 549, 552, 552, 556, 588, 592, 593, 597, 597, 683, 687, 687, 700, 722, 734, 735, 760, 762, 771, 771, 773, 774, 778, 779, 779, 782, 782, 799, 799, 875, 893, 893, 899, 945, 948, 949, 951, 954, 960, 961, 961, 971, 972, 974, 974, 978, 989, 989, 995, 996, 1074, 1093, 1095, 2532, 2534, 2534, 2540, 2544, 2545, 2568, 2572, 2572, 2575, 2585, 2597], "q = (0, 1/2, 1)": [34, 36, 43, 44, 45, 46, 54, 60, 73, 73, 75, 77, 84, 91, 99, 100, 117, 128, 547, 550, 552, 552, 556, 588, 591, 593, 597, 598, 682, 684, 687, 700, 723, 734, 735, 761, 762, 769, 771, 772, 774, 778, 778, 779, 782, 782, 798, 799, 876, 893, 893, 899, 944, 945, 949, 952, 956, 959, 960, 961, 971, 972, 974, 974, 978, 989, 989, 995, 996, 1075, 1094, 1095, 2532, 2534, 2536, 2539, 2540, 2549, 2567, 2570, 2573, 2578, 2582, 2596], "q = (0, 0, 3/2)": [38, 39, 39, 45, 50, 50, 57, 57, 73, 75, 80, 80, 92, 94, 94, 100, 100, 128, 550, 550, 552, 552, 555, 587, 591, 591, 598, 598, 683, 683, 685, 701, 725, 735, 735, 760, 765, 766, 772, 772, 774, 778, 778, 778, 782, 782, 799, 799, 877, 893, 893, 899, 944, 944, 945, 955, 955, 959, 959, 961, 971, 971, 974, 974, 978, 989, 989, 994, 996, 1075, 1094, 1094, 2533, 2537, 2537, 2538, 2538, 2550, 2568, 2568, 2576, 2576, 2581, 2596]}, "dispersion_cm-1": {"(ζ, 0, 0)": {"ζ = 0": [0, 0, 0, 43, 43, 43, 45, 48, 49, 75, 83, 83, 84, 85, 110, 122, 122, 125, 545, 545, 552, 552, 556, 589, 593, 593, 597, 597, 687, 687, 687, 700, 719, 733, 734, 758, 762, 771, 771, 772, 777, 778, 779, 779, 782, 782, 799, 799, 874, 893, 893, 899, 947, 949, 949, 951, 951, 960, 961, 961, 972, 972, 974, 974, 978, 989, 989, 995, 996, 1073, 1093, 1095, 2531, 2535, 2535, 2540, 2545, 2547, 2567, 2573, 2575, 2576, 2576, 2597], "ζ = 3/4*": [35, 40, 42, 42, 46, 51, 54, 57, 65, 74, 82, 82, 84, 86, 96, 105, 114, 128, 548, 549, 552, 552, 556, 588, 592, 592, 597, 598, 683, 685, 686, 701, 723, 734, 735, 760, 763, 770, 772, 772, 773, 778, 778, 778, 782, 782, 799, 799, 876, 893, 893, 899, 944, 946, 946, 954, 955, 959, 960, 961, 971, 972, 974, 974, 978, 989, 989, 995, 996, 1075, 1094, 1094, 2532, 2535, 2535, 2539, 2540, 2550, 2568, 2568, 2575, 2576, 2582, 2596], "ζ = 3/2": [34, 36, 43, 44, 45, 46, 54, 60, 73, 73, 75, 77, 84, 91, 99, 100, 117, 128, 547, 550, 552, 552, 556, 588, 591, 593, 597, 598, 682, 684, 687, 700, 723, 734, 735, 761, 762, 769, 771, 772, 774, 778, 778, 779, 782, 782, 798, 799, 876, 893, 893, 899, 944, 945, 949, 952, 956, 959, 960, 961, 971, 972, 974, 974, 978, 989, 989, 995, 996, 1075, 1094, 1095, 2532, 2534, 2536, 2539, 2540, 2549, 2567, 2570, 2573, 2578, 2582, 2596]}, "(ζ, ζ, 0)": {"ζ = 0": [0, 0, 0, 43, 43, 43, 45, 48, 49, 75, 83, 83, 84, 85, 110, 122, 122, 125, 545, 545, 552, 552, 556, 589, 593, 593, 597, 597, 687, 687, 687, 700, 719, 733, 734, 758, 762, 771, 771, 772, 777, 778, 779, 779, 782, 782, 799, 799, 874, 893, 893, 899, 947, 949, 949, 951, 951, 960, 961, 961, 972, 972, 974, 974, 978, 989, 989, 995, 996, 1073, 1093, 1095, 2531, 2535, 2535, 2540, 2545, 2547, 2567, 2573, 2575, 2576, 2576, 2597], "ζ = 1/3*": [31, 33, 43, 43, 43, 45, 54, 56, 62, 74, 76, 81, 84, 88, 100, 107, 118, 127, 547, 549, 552, 552, 556, 588, 592, 593, 597, 597, 683, 685, 687, 700, 722, 734, 735, 761, 761, 770, 771, 773, 773, 778, 778, 779, 782, 782, 799, 799, 875, 893, 893, 899, 945, 945, 949, 951, 955, 960, 960, 961, 971, 972, 974, 974, 978, 989, 989, 995, 996, 1074, 1093, 1095, 2532, 2534, 2535, 2540, 2541, 2549, 2567, 2570, 2573, 2577, 2581, 2596], "ζ = 1/2": [34, 36, 43, 44, 45, 46, 54, 60, 73, 73, 75, 77, 84, 91, 99, 100, 117, 128, 547, 550, 552, 552, 556, 588, 591, 593, 597, 598, 682, 684, 687, 700, 723, 734, 735, 761, 762, 769, 771, 772, 774, 778, 778, 779, 782, 782, 798, 799, 876, 893, 893, 899, 944, 945, 949, 952, 956, 959, 960, 961, 971, 972, 974, 974, 978, 989, 989, 995, 996, 1075, 1094, 1095, 2532, 2534, 2536, 2539, 2540, 2549, 2567, 2570, 2573, 2578, 2582, 2596]}, "(0, 0, ζ)": {"ζ = 0": [0, 0, 0, 43, 43, 43, 45, 48, 48, 83, 83, 83, 85, 85, 105, 122, 122, 125, 545, 545, 552, 552, 556, 589, 593, 593, 597, 597, 687, 687, 687, 700, 720, 733, 733, 758, 762, 771, 771, 772, 777, 778, 779, 779, 782, 782, 799, 799, 874, 893, 893, 899, 947, 949, 949, 951, 951, 960, 961, 961, 972, 972, 974, 974, 978, 989, 989, 995, 996, 1074, 1093, 1093, 2531, 2535, 2535, 2540, 2540, 2545, 2567, 2567, 2576, 2576, 2588, 2597], "ζ = 3/4*": [36, 36, 36, 45, 45, 49, 54, 54, 64, 77, 81, 81, 87, 87, 90, 113, 113, 127, 548, 548, 552, 552, 556, 588, 592, 592, 597, 597, 685, 685, 686, 700, 723, 734, 734, 758, 763, 771, 771, 772, 774, 778, 778, 778, 782, 782, 799, 799, 876, 893, 893, 899, 946, 946, 946, 954, 954, 960, 960, 961, 971, 971, 974, 974, 978, 989, 989, 995, 996, 1075, 1094, 1094, 2532, 2535, 2535, 2539, 2539, 2549, 2568, 2568, 2576, 2576, 2584, 2596], "ζ = 3/2": [38, 39, 39, 45, 50, 50, 57, 57, 73, 75, 80, 80, 92, 94, 94, 100, 100, 128, 550, 550, 552, 552, 555, 587, 591, 591, 598, 598, 683, 683, 685, 701, 725, 735, 735, 760, 765, 766, 772, 772, 774, 778, 778, 778, 782, 782, 799, 799, 877, 893, 893, 899, 944, 944, 945, 955, 955, 959, 959, 961, 971, 971, 974, 974, 978, 989, 989, 994, 996, 1075, 1094, 1094, 2533, 2537, 2537, 2538, 2538, 2550, 2568, 2568, 2576, 2576, 2581, 2596]}}, "density_of_states": {"bin_width_cm-1": 200, "percent_of_modes": [21, 0, 12, 24, 25, 4, 0, 0, 0, 0, 0, 0, 14]}, "mean_frequency_cm-1": 905, "mean_frequency_by_element_cm-1": {"Cs": 51, "B": 719, "H": 1374, "Br": 73}, "debye_temperature_of_the_mean_frequency_K": 1736, "widest_gap_cm-1": 1436, "branch_groups": [{"branches": 18, "range_cm-1": [0, 129], "kinetic_energy_percent": {"Cs": 50, "B": 29, "Br": 17}}, {"branches": 5, "range_cm-1": [545, 556], "kinetic_energy_percent": {"B": 87, "H": 13}}, {"branches": 5, "range_cm-1": [587, 598], "kinetic_energy_percent": {"B": 90, "H": 10}}, {"branches": 3, "range_cm-1": [682, 687], "kinetic_energy_percent": {"B": 70, "H": 30}}, {"branches": 1, "range_cm-1": [700, 701], "kinetic_energy_percent": {"B": 75, "H": 25}}, {"branches": 1, "range_cm-1": [719, 725], "kinetic_energy_percent": {"B": 53, "H": 47}}, {"branches": 2, "range_cm-1": [733, 735], "kinetic_energy_percent": {"B": 55, "H": 45}}, {"branches": 11, "range_cm-1": [758, 782], "kinetic_energy_percent": {"B": 62, "H": 38}}, {"branches": 2, "range_cm-1": [798, 799], "kinetic_energy_percent": {"H": 58, "B": 42}}, {"branches": 1, "range_cm-1": [874, 877], "kinetic_energy_percent": {"B": 59, "H": 41}}, {"branches": 3, "range_cm-1": [893, 899], "kinetic_energy_percent": {"H": 51, "B": 49}}, {"branches": 8, "range_cm-1": [944, 961], "kinetic_energy_percent": {"H": 63, "B": 37}}, {"branches": 5, "range_cm-1": [971, 978], "kinetic_energy_percent": {"H": 69, "B": 31}}, {"branches": 4, "range_cm-1": [989, 996], "kinetic_energy_percent": {"H": 75, "B": 25}}, {"branches": 1, "range_cm-1": [1073, 1075], "kinetic_energy_percent": {"H": 54, "B": 46}}, {"branches": 2, "range_cm-1": [1093, 1095], "kinetic_energy_percent": {"H": 59, "B": 41}}, {"branches": 6, "range_cm-1": [2531, 2550], "kinetic_energy_percent": {"H": 91}}, {"branches": 5, "range_cm-1": [2567, 2588], "kinetic_energy_percent": {"H": 91}}, {"branches": 1, "range_cm-1": [2596, 2597], "kinetic_energy_percent": {"H": 91}}], "zero_point_energy_meV_per_atom": 168.3, "vibrational_free_energy_meV_per_atom": {"50 K": 168, "100 K": 165, "200 K": 157, "298 K": 145, "600 K": 87, "1000 K": -32}, "vibrational_entropy_J_per_K_mol_atoms": {"50 K": 3.0, "100 K": 6.0, "200 K": 10.0, "298 K": 13.5, "600 K": 23.4, "1000 K": 33.2}, "isochoric_heat_capacity_J_per_K_mol_atoms": {"50 K": 3.8, "100 K": 4.9, "200 K": 7.2, "298 K": 10.6, "600 K": 17.3, "1000 K": 20.9}, "isochoric_specific_heat_at_298_K_J_per_g_K": 0.478, "mean_on_site_force_constant_N_per_m": {"Cs": 23, "B": 442, "H": 150, "Br": 26}, "rms_displacement_along_one_axis_at_298_K_Å": {"Cs": 0.172, "B": 0.139, "H": 0.197, "Br": 0.162}, "rms_displacement_along_one_axis_at_0_K_Å": {"Cs": 0.053, "B": 0.066, "H": 0.138, "Br": 0.057}, "rms_displacement_by_axis_at_298_K_Å": {"Cs": {"c": 0.176, "perpendicular to c": 0.17}, "B": {"c": 0.143, "perpendicular to c": 0.137}, "H": {"c": 0.204, "perpendicular to c": 0.194}, "Br": {"c": 0.172, "perpendicular to c": 0.158}}}, "structure": {"cell": {"a": 10.498, "c": 11.839}, "sites": [["Cs", "9d", 0.5, 0, 0.5], ["B", "18h", 0.0564, 0.9436, 0.3866], ["B", "18h", 0.0912, 0.9088, 0.5269], ["H", "18h", 0.0966, 0.9034, 0.3067], ["H", "18h", 0.1559, 0.8441, 0.5469], ["Br", "3a", 0, 0, 0]], "relaxed_in": "r²SCAN", "starting_structure": "a calculated one from the Materials Project"}, "ground_state": {"method": "r²SCAN", "program": "dft", "energy_above_hull_meV_per_atom": 0, "magnetic_order": "none"}, "notes_on_the_results": {"notes": ["The optical frequencies at Γ are without the shift of the longitudinal modes, which takes none above the highest.", "The zone's boundary is listed only where a wave doubles the cell. The softest mode there has 73% of its kinetic energy on Cs and 26% on Br."]}, "run_times": {"this_property": ["r²SCAN single point (28 atoms, 32 k-points): 13 s on 4 vCPUs (AMD EPYC).", "r²SCAN single point, 81 runs: from 7 s (28 atoms, 32 k-points) to 23 s (56 atoms, 16 k-points) on 16 vCPUs (AMD EPYC), summing to 17 min.", "r²SCAN DFPT permittivity and Born charges with their ground state (28 atoms, 32 k-points, further k-points of its own for the field's response): 15 s on 16 vCPUs (AMD EPYC).", "phonopy, phonon spectrum and thermal properties from given force constants (28 atoms): 8 s on 4 vCPUs (Intel Xeon).", "phonopy, phonon density of states from given force constants (28 atoms): 2 s on 4 vCPUs (Intel Xeon).", "phonopy, phonon dispersion from given force constants (28 atoms): 2 s on 4 vCPUs (Intel Xeon).", "Together these used 4.7 vCPU-hours."]}}